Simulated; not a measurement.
{"material": "TiAl(101) on ZrO₂-ended BaZrO₃(001) (cubic perovskite structure)", "family": "metal films on oxides and halides", "design": {"metal": "TiAl(101)", "substrate": "BaZrO3(001):ZrO2"}, "interface": "TiAl(101) on ZrO₂-ended BaZrO₃(001) (cubic perovskite structure)", "metal_structure": "L1₀", "model": "A clean film on a clean face, at 0 K. It is strained to a common cell with at least six of its atoms to a layer, and never to a smaller one or a multiple of that, even where the two lattices match, so it usually meets the face at many different sites. The work of adhesion is the work to part them, or twice the metal's surface energy if that is less. The contact angle follows from it by the Young–Dupré equation.", "method": "r²SCAN+rVV10 with PAW at 450 eV, in the DFT code. The learned potential PET-MAD searched for the face's reconstruction and the film's placing, and DFT relaxed the lowest that it found, with the ceramic's lower half held and the film's outer layers rigid. There is no dipole correction. Each material's crystal and surface energy, and an insulator's band edges, were calculated once beforehand, and aren't among this design's timed runs.", "check_against_measurements": {"summary": "The work of adhesion was compared with published wetting, mostly read at second hand (Harding 1970, Ogino 1973, Li 1992, Gladkikh 2015, and others). Nearly all is of liquid drops, whose works were divided by 0.78, the median ratio of the liquids' measured tensions to the calculated surface energies. On 46 pairs, changes were 0.73 J/m² off, against 0.84 for predicting none, but changes of substrate alone were no better than predicting none, and Fe, Co and Ni on silica came out about 1 J/m² too low. So the least change is supported only for a change of metal. A single contact angle, fitted to all pairs, does better, at 0.60. Pairs that reacted in the laboratory were left out, though some are allowed here, such as Ti on MgO. The angle was not scored, and the height and the barrier are unchecked. Three pairs that were found later, on Y₂O₃ and BaTiO₃, were missed by 0.4 to 0.6 J/m², and leave those figures nearly as they are. Only 16 of the listed crystals were compared, so the rest are unchecked, as are films of Sb, Bi and compounds.", "properties": {"work of adhesion": {"bar": "missed, with an error in a change of 0.73 J/m² where at most 0.45 was allowed, and 73% of signs right where 80% were needed", "least_change_taken_as_resolved": "0.8 J/m²"}}, "failed": {"a work of adhesion's change between two substrates": "an error in a change of 0.68 J/m², against a bar of 0.45 and 0.60 for predicting no change"}}, "known_limit": "The work to part is the strained film's, while the metal's surface energy is the unstrained one. The contact angle, the cap on the work of adhesion and any interface energy therefore mix the two, and may be biased where the strain changes the film's area by over 5%, as it does in this cell. The size of that bias wasn't calculated.", "warnings": ["The film is perfectly ordered, and none of its elements is let gather at a face. Its contact angle is only formal."], "work_of_adhesion_J_per_m2": 1.43, "work_to_part_J_per_m2": 1.43, "work_to_part_before_sides_relax_J_per_m2": 2.67, "work_to_part_by_PET_MAD_J_per_m2": 1.31, "contact_angle_degrees": 108, "metal_surface_energy_J_per_m2": 2.05, "ceramic_surface_energy_mean_of_both_faces_J_per_m2": 1.36, "first_layer_above_highest_ceramic_atom_angstrom": 1.55, "first_layer_to_nearest_ceramic_atom": {"Al–Ba": {"least_angstrom": 5.02, "mean_angstrom": 5.21}, "Al–O": {"least_angstrom": 3.02, "mean_angstrom": 3.21}, "Al–Zr": {"least_angstrom": 2.93, "mean_angstrom": 3.16}, "Ti–Ba": {"least_angstrom": 4.43, "mean_angstrom": 4.83}, "Ti–O": {"least_angstrom": 1.96, "mean_angstrom": 2.06}, "Ti–Zr": {"least_angstrom": 2.84, "mean_angstrom": 3.06}}, "in_the_top_angstrom_of_a_cell_of_the_bare_face": "2 O and 1 Zr", "area_angstrom2": 87.9, "film_principal_strains": [0.0463, 0.0117], "angle_as_laid_between_film_shortest_in_plane_bond_and_face_shortest_repeat_degrees": 14.0, "k_mesh": [4, 2, 1], "electron_barrier_with_HSE06_edges_eV": 1.01, "ceramic_HSE06_gap_on_its_mesh_eV": 4.71, "barrier_range_over_the_middle_atoms_eV": 0.43, "barrier_definition": "The bulk's HSE06 conduction edge, lined up on the electrostatic potential at the slab's middle atoms, less the slab's r²SCAN+rVV10 Fermi level. The range is the span of those atoms' line-ups. That span is between single sites of a thin, relaxed slab, and isn't the mean's error. In 173 test designs the innermost atoms alone moved the mean by at most about 0.25 eV.", "bulk_HSE06_and_r2SCAN_edges_seconds_on_16_CPUs": 10, "crystals": ["TiAl is indexed in P4/mmm, with a = 2.806 Å, c = 4.057 Å, as DFT relaxed it. It started from the Materials Project's entry mp-1953, which PET-MAD relaxed first."], "structure_relaxed_by_PET_MAD": {"cell_angstrom": [[4.193, 4.193, 0.0], [-12.58, 8.387, 0.0], [0.0, 0.0, 26.832]], "elements": ["Ba", "Ba", "Ba", "Ba", "Ba", "O", "O", "O", "O", "O", "Zr", "Zr", "Zr", "Zr", "Zr", "O", "O", "O", "O", "O", "O", "O", "O", "O", "O", "Ba", "Ba", "Ba", "Ba", "Ba", "O", "O", "O", "O", "O", "Zr", "Zr", "Zr", "Zr", "Zr", "O", "O", "O", "O", "O", "O", "O", "O", "O", "O", "Ti", "Ti", "Ti", "Ti", "Ti", "Ti", "Al", "Al", "Al", "Al", "Al", "Al", "Ti", "Ti", "Ti", "Ti", "Ti", "Ti", "Al", "Al", "Al", "Al", "Al", "Al", "Ti", "Ti", "Ti", "Ti", "Ti", "Ti", "Al", "Al", "Al", "Al", "Al", "Al", "Ti", "Ti", "Ti", "Ti", "Ti", "Ti", "Al", "Al", "Al", "Al", "Al", "Al"], "positions_angstrom": [[-8.388, 8.383, 5.616], [-4.195, 4.19, 5.616], [-4.195, 8.383, 5.616], [-8.388, 12.576, 5.616], [-0.001, 4.19, 5.616], [-6.288, 10.487, 5.5], [-2.095, 6.294, 5.5], [-6.288, 6.294, 5.5], [2.098, 2.1, 5.5], [-2.095, 2.1, 5.5], [-6.29, 10.483, 7.541], [-2.097, 6.29, 7.541], [-6.29, 6.29, 7.541], [2.097, 2.097, 7.541], [-2.097, 2.097, 7.541], [-8.387, 10.483, 7.541], [-4.193, 6.29, 7.541], [-8.387, 6.29, 7.541], [-0.0, 2.097, 7.541], [0.0, 6.29, 7.541], [-6.29, 8.387, 7.541], [-2.097, 4.193, 7.541], [-6.29, 4.193, 7.541], [-10.483, 8.387, 7.541], [2.097, 4.193, 7.541], [-8.389, 8.435, 9.656], [-4.188, 4.14, 9.656], [-4.202, 8.389, 9.772], [-0.044, -0.012, 9.57], [0.04, 4.225, 9.583], [-6.451, 10.296, 9.738], [-1.931, 6.473, 9.741], [-6.295, 6.284, 9.76], [2.053, 2.115, 9.705], [-2.04, 2.082, 9.714], [-6.186, 10.698, 11.742], [-2.232, 6.097, 11.741], [-6.303, 6.283, 11.863], [-10.516, 10.547, 11.81], [-2.048, 2.068, 11.842], [-8.474, 10.029, 12.052], [-4.21, 6.032, 11.484], [-8.386, 6.53, 11.487], [0.062, 2.148, 12.818], [0.106, 6.72, 12.084], [-5.904, 8.403, 12.189], [-1.818, 4.169, 11.412], [-6.683, 4.137, 12.182], [-10.784, 8.42, 11.42], [2.118, 4.205, 11.502], [-9.735, 14.962, 14.602], [-7.106, 14.21, 14.556], [-12.492, 15.553, 13.971], [-15.261, 16.551, 14.122], [-18.279, 16.98, 14.106], [-16.857, 22.118, 13.941], [-9.242, 12.066, 14.551], [-18.898, 19.773, 14.598], [-11.799, 12.947, 14.548], [-10.428, 17.763, 14.561], [-13.17, 18.466, 14.493], [-16.187, 19.16, 14.524], [-10.759, 11.593, 16.794], [-20.516, 19.26, 16.728], [-9.304, 16.484, 16.776], [-12.094, 17.174, 16.705], [-14.879, 17.912, 16.751], [-17.693, 18.521, 16.774], [-8.625, 13.664, 16.766], [-18.352, 21.356, 16.693], [-11.442, 14.425, 16.734], [-14.19, 15.132, 16.657], [-16.954, 15.805, 16.627], [-15.606, 20.694, 16.64], [-10.223, 13.17, 19.024], [-20.007, 20.858, 19.024], [-13.018, 13.869, 19.024], [-11.621, 18.761, 19.024], [-14.416, 19.46, 19.024], [-17.212, 20.159, 19.024], [-8.126, 15.267, 19.024], [-17.911, 22.954, 19.024], [-10.922, 15.966, 19.024], [-13.717, 16.664, 19.024], [-16.513, 17.363, 19.024], [-19.308, 18.062, 19.024], [-9.771, 14.753, 21.332], [-6.975, 14.054, 21.332], [-12.566, 15.452, 21.332], [-15.362, 16.151, 21.332], [-18.157, 16.85, 21.332], [-16.759, 21.742, 21.332], [-9.072, 11.958, 21.332], [-18.856, 19.645, 21.332], [-11.867, 12.656, 21.332], [-10.469, 17.549, 21.332], [-13.265, 18.248, 21.332], [-16.061, 18.946, 21.332]]}, "structure_relaxed_by_DFT": {"cell_angstrom": [[4.193, 4.193, 0.0], [-12.58, 8.387, 0.0], [0.0, 0.0, 26.832]], "elements": ["Ba", "Ba", "Ba", "Ba", "Ba", "O", "O", "O", "O", "O", "Zr", "Zr", "Zr", "Zr", "Zr", "O", "O", "O", "O", "O", "O", "O", "O", "O", "O", "Ba", "Ba", "Ba", "Ba", "Ba", "O", "O", "O", "O", "O", "Zr", "Zr", "Zr", "Zr", "Zr", "O", "O", "O", "O", "O", "O", "O", "O", "O", "O", "Ti", "Ti", "Ti", "Ti", "Ti", "Ti", "Al", "Al", "Al", "Al", "Al", "Al", "Ti", "Ti", "Ti", "Ti", "Ti", "Ti", "Al", "Al", "Al", "Al", "Al", "Al", "Ti", "Ti", "Ti", "Ti", "Ti", "Ti", "Al", "Al", "Al", "Al", "Al", "Al", "Ti", "Ti", "Ti", "Ti", "Ti", "Ti", "Al", "Al", "Al", "Al", "Al", "Al"], "positions_angstrom": [[-8.388, 8.383, 5.616], [-4.195, 4.19, 5.616], [-4.195, 8.383, 5.616], [-8.388, 12.576, 5.616], [-0.001, 4.19, 5.616], [-6.288, 10.487, 5.5], [-2.095, 6.294, 5.5], [-6.288, 6.294, 5.5], [2.098, 2.1, 5.5], [-2.095, 2.1, 5.5], [-6.29, 10.483, 7.541], [-2.097, 6.29, 7.541], [-6.29, 6.29, 7.541], [2.097, 2.097, 7.541], [-2.097, 2.097, 7.541], [-8.387, 10.483, 7.541], [-4.193, 6.29, 7.541], [-8.387, 6.29, 7.541], [0.0, 2.097, 7.541], [0.0, 6.29, 7.541], [-6.29, 8.387, 7.541], [-2.097, 4.193, 7.541], [-6.29, 4.193, 7.541], [-10.483, 8.387, 7.541], [2.097, 4.193, 7.541], [-8.376, 8.418, 9.665], [-4.186, 4.149, 9.657], [-4.211, 8.387, 9.788], [-0.048, -0.009, 9.582], [0.063, 4.233, 9.595], [-6.483, 10.295, 9.713], [-1.896, 6.486, 9.71], [-6.296, 6.292, 9.738], [2.042, 2.139, 9.694], [-2.046, 2.073, 9.706], [-6.206, 10.671, 11.718], [-2.199, 6.124, 11.697], [-6.304, 6.271, 11.846], [-10.483, 10.533, 11.784], [-2.069, 2.1, 11.838], [-8.449, 10.072, 12.051], [-4.179, 6.074, 11.415], [-8.407, 6.473, 11.426], [0.118, 2.167, 12.813], [0.09, 6.681, 12.063], [-5.96, 8.4, 12.152], [-1.818, 4.182, 11.368], [-6.614, 4.143, 12.158], [-10.742, 8.423, 11.37], [2.144, 4.202, 11.497], [-9.752, 14.926, 14.578], [-7.126, 14.184, 14.518], [-12.51, 15.539, 14.001], [-15.29, 16.502, 14.12], [-18.298, 16.977, 14.085], [-16.838, 22.075, 13.961], [-9.207, 12.102, 14.547], [-18.884, 19.789, 14.558], [-11.798, 12.931, 14.556], [-10.446, 17.73, 14.512], [-13.175, 18.462, 14.475], [-16.198, 19.138, 14.49], [-10.758, 11.594, 16.754], [-20.517, 19.248, 16.71], [-9.317, 16.488, 16.745], [-12.103, 17.175, 16.68], [-14.889, 17.908, 16.728], [-17.704, 18.52, 16.751], [-8.632, 13.65, 16.742], [-18.368, 21.348, 16.68], [-11.439, 14.421, 16.72], [-14.208, 15.112, 16.637], [-16.966, 15.794, 16.616], [-15.622, 20.672, 16.61], [-10.231, 13.153, 18.979], [-20.015, 20.841, 18.979], [-13.026, 13.852, 18.979], [-11.629, 18.744, 18.979], [-14.424, 19.443, 18.979], [-17.22, 20.142, 18.979], [-8.134, 15.25, 18.979], [-17.919, 22.938, 18.979], [-10.93, 15.949, 18.979], [-13.725, 16.648, 18.979], [-16.521, 17.346, 18.979], [-19.316, 18.045, 18.979], [-9.779, 14.736, 21.287], [-6.983, 14.038, 21.287], [-12.574, 15.435, 21.287], [-15.37, 16.134, 21.287], [-18.165, 16.833, 21.287], [-16.767, 21.725, 21.287], [-9.08, 11.941, 21.287], [-18.864, 19.628, 21.287], [-11.875, 12.64, 21.287], [-10.477, 17.532, 21.287], [-13.273, 18.231, 21.287], [-16.068, 18.93, 21.287]]}, "notes_on_the_results": {"warnings": ["The ceramic's highest atom, from which the height is taken, is one O that stands 1.10 Å higher than the top of the bare face. It needn't have risen alone."]}, "run_times": ["search of a film's placings with PET-MAD (98 atoms): 109 s on 16 vCPUs (AMD EPYC).", "r²SCAN+rVV10 relaxation of a slab, 5 runs (48 to 98 atoms): 31 to 289 s each on 16 vCPUs (AMD EPYC, Intel Xeon).", "r²SCAN+rVV10 levels of a slab (98 atoms): 40 s on 16 vCPUs (AMD EPYC)."]}